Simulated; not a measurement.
{"fragment": "CH3CH(CH3)CH(CH3)CH3", "formula": "C6H14", "face": "CsCl-type RuSi(110)", "about": "Part of a network of reactions for the thermal atomic layer deposition of RuSi on itself. The slab was cut from the crystal at rev-vdW-DF2's lattice (a = 2.931 Å), and is 6.3 Å thick, with its lowest 50% of atoms held and Ru and Si outermost. In rev-vdW-DF2 it had the lowest surface energy of 8 endings of 5 low-index faces that aren't polar, each in its smallest cell, at chemical potentials midway between those of the film's equilibria with its two neighbouring solids. In rev-vdW-DF2's tests of this slab with Cl, CO and an adatom, a finer k-mesh than the energies' moved an energy of adsorption by up to 0.03 eV (1.5%), a wider cell (where the site was the same) by 0.02 eV (1.1%), and more held layers by 0.04 eV (2.2%), where the percentages are of those energies' mean size. The film is taken to be this form of the crystal, though it may grow in another, or be amorphous.", "method": "Plane-wave PAW DFT. rev-vdW-DF2 made the structures and vibrations, from starts that learned potentials proposed, and r²SCAN+rVV10, optB88-vdW and RPBE are single points on those structures. optB88-vdW is close kin to rev-vdW-DF2, so their agreement shows little, and RPBE has no dispersion, so it binds large fragments too weakly. A star marks what is adsorbed. Each fragment is alone in its cell on a clean face, where a film that grows is crowded and rough. Energies are electronic, with no zero-point energy unless they say so. The slab is Ru32Si32, with its lowest 32 atoms held, in a cell of 0.97 nm² by 25 Å, with a dipole correction. Its k-mesh is 2×2 shifted for structures and 3×3 for energies, which are extrapolated from a Gaussian smearing of 0.2 eV. Each energy had a search for lower electronic states. rev-vdW-DF2's also tested for a magnet, and the other methods have spin only where it found one. Free molecules and solids were relaxed in rev-vdW-DF2 too, in cells and meshes of their own, and each method has one cutoff for them and the slab. Atoms count as bonded within 1.22 times the sum of their covalent radii plus 0.1 Å, and hollows of different stacking aren't told apart. Wavenumbers are with the slab held still, so by the reduced mass the stretch of a bond to one of its atoms is too low, by up to about half where that atom is much the lighter.", "search": "The learned potential PET-MAD relaxed 112 starts, which were made by docking it at random sites. It then tried 96 changes to the lowest. Another learned potential relaxed 144 more starts. DFT relaxed 5 of the proposed structures.", "known_errors": ["Against 9 binding energies of H, O and small molecules on Ru, Rh and Ir, derived from measurements, the mean absolute error was 0.33 eV (29% of the mean size) in rev-vdW-DF2, 0.49 (43%) in r²SCAN+rVV10, 0.33 (29%) in optB88-vdW and 0.29 (25%) in RPBE. In rev-vdW-DF2, all of them were too strong. RPBE's error is mostly that of NH₃ and two alkanes, which it binds too weakly or not at all. In rev-vdW-DF2, 7 differences between them of over 0.2 eV (0.61 on average) were 25% off, and 100% had the right sign. So rev-vdW-DF2 missed our pass mark (0.2 eV and 25%, with differences under 50% off and 85% right in sign). Trends between faces are barely tested. No measured case had a halogen, a precursor or a large ligand, or was on Mo or a compound.", "A random 75 early fragments were searched again, about three times as hard and from another seed. In rev-vdW-DF2 that found a state over 0.1 eV lower (3% of a mean formation energy) in 6 of them, by at most 0.8 eV. The larger ones among them had had about 50 to 65 starts on PET-MAD, where later ones have 112."], "adsorption_energy_eV": {"reaction": "CH3CH(CH3)CH(CH3)CH3(g) → CH3CH(CH3)CH(CH3)CH3*", "rev-vdW-DF2": -0.6, "r²SCAN+rVV10": -0.71, "optB88-vdW": -0.7, "RPBE": 0.39, "range": "1.10 eV, 183% of their mean size (0.11 eV without RPBE)", "signs": "differ, but only by RPBE's"}, "formation_energy_eV": {"reaction": "6 CH4(g) → CH3CH(CH3)CH(CH3)CH3* + 5 H2(g)", "rev-vdW-DF2": 2.56, "r²SCAN+rVV10": 2.88, "optB88-vdW": 2.47, "RPBE": 4.46, "range": "1.99 eV, 64% of their mean size (0.41 eV without RPBE)", "signs": "agree"}, "desorption": {"about": "Whole, by detailed balance with an ideal gas, assuming that every collision sticks with no barrier, on 15 sites a nm². It may react sooner. The adsorbate's atoms vibrate harmonically on a rigid slab, with imaginary modes and those under 50 cm⁻¹ raised to that, which understates the entropy of what is loosely bound.", "°C": [200, 300, 400], "rev-vdW-DF2_zero_point_change_on_adsorbing_eV": -0.04, "free_energy_of_adsorption_at_10_Pa_eV": {"rev-vdW-DF2": [0.6, 0.84, 1.09], "r²SCAN+rVV10": [0.49, 0.74, 0.98], "optB88-vdW": [0.5, 0.75, 1.0]}, "log10_rate_constant_per_s": {"rev-vdW-DF2": [10.3, 11.3, 12.0], "r²SCAN+rVV10": [9.2, 10.4, 11.2], "optB88-vdW": [9.3, 10.5, 11.3], "range": [1.1, 0.9, 0.8]}, "unbound_at_this_structure_or_too_weakly_bound_for_a_rate_in": ["RPBE"]}, "in_rev-vdW-DF2": {"bonded": "no bond to the slab", "bonds_to_the_slab_Å": "none, and the nearest contact is 2.12 Å", "own_bonds_Å": {"C1–C5": 1.53, "C5–H6": 1.14, "C5–C7": 1.52, "C5–C11": 1.54, "C11–C13": 1.53, "C11–C17": 1.53}, "bader_charge_e": -0.0, "bader_charges_e": {"C1": 0.02, "C5": 0.05, "C7": 0.02, "C11": 0.07, "C13": 0.01, "C17": 0.02}, "work_function_eV": {"clean": 5.14, "with_it": 4.52}, "largest_move_of_a_slab_atom_Å": 0.04, "wavenumbers_cm-1": "22 38 47 69 93 101 126 216 232 259 268 291 302 350 389 462 542 713 858 882 891 920 937 944 998 1026 1105 1130 1141 1164 1223 1237 1303 1312 1327 1347 1356 1369 1388 1418 1427 1430 1445 1450 1452 1455 2438 2744 2873 2916 2931 2941 2962 2978 2991 2995 3001 3005 3011 3020", "poses_and_their_eV_above_it_on_the_structures_mesh": [["no bond to the slab", 0.0], ["no bond to the slab", 0.02]], "structure_Å": "C1 0.00 0.00 3.59; H2 -0.94 -0.46 3.24; H3 -0.04 0.07 4.69; H4 0.03 1.03 3.19; C5 1.24 -0.78 3.14; H6 1.17 -0.84 2.00; C7 2.52 -0.01 3.46; H8 2.54 0.94 2.91; H9 3.41 -0.59 3.18; H10 2.58 0.22 4.53; C11 1.29 -2.25 3.61; H12 2.13 -2.71 3.07; C13 0.02 -3.03 3.26; H14 0.15 -4.10 3.43; H15 -0.85 -2.69 3.84; H16 -0.24 -2.90 2.18; C17 1.58 -2.38 5.11; H18 1.61 -3.45 5.40; H19 2.54 -1.93 5.39; H20 0.79 -1.91 5.72"}, "run_times": ["a search for a fragment's poses with the learned potential PET-MAD (84 atoms): 474 s on 16 vCPUs (AMD EPYC).", "relaxations with a learned potential, and not DFT (84 atoms): 19 s on one shared H100.", "rev-vdW-DF2 relaxation of a slab, 6 runs (64 to 84 atoms): 22 to 595 s each on 16 vCPUs (AMD EPYC, Intel Xeon).", "rev-vdW-DF2 single point on a slab, with a search for lower electronic states, 3 runs (64 to 84 atoms): 13 to 164 s each on 16 vCPUs (AMD EPYC).", "r²SCAN+rVV10 single point on a slab, with a search for lower electronic states, 2 runs (64 to 84 atoms): 79 to 83 s each on 16 vCPUs (AMD EPYC).", "optB88-vdW single point on a slab, with a search for lower electronic states, 2 runs (64 to 84 atoms): 22 to 33 s each on 16 vCPUs (AMD EPYC).", "RPBE single point on a slab, with a search for lower electronic states, 2 runs (64 to 84 atoms): 19 to 85 s each on 16 vCPUs (AMD EPYC, Intel Xeon).", "rev-vdW-DF2 force constants of an adsorbate by finite differences in the DFT code, 4 runs (84 atoms): 302 to 852 s each on 16 vCPUs (AMD EPYC, Intel Xeon)."]}